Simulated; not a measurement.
{"formula": "CoW2Cl10", "space_group": "Cc", "property": "electric field gradients and quadrupole couplings", "method": {"name": "r²SCAN+U+rVV10 (U = 2.3 eV on Co and 3 eV on W)", "program": "dft", "known_error": "In our tests on 74 crystals, none a known magnet or with a U, 83 quadrupole couplings lay typically 10% from the measured ones, but small ones can be far off, and in four salts with nearly degenerate d orbitals Fe's Mössbauer splittings were mostly 1.6 to 3 times too large."}, "notes": ["The gradients are for atoms at rest. Vzz is the tensor's principal value of largest size. A coupling is the size of eQVzz/h, for the isotope's tabulated quadrupole moment Q (Stone, IAEA, INDC(NDS)-0833, 2021). A site's number counts its element's sites in the structure's order.", "Spin–orbit coupling is left out, which can move the gradients at and beside W. In our tests it moved some heavy elements' by next to nothing, and Bi's in Bi₂Se₃ by over half.", "We haven't compared a gradient at W1 and W2 with measurement, so the known error doesn't cover it.", "The gradients are those of the magnetic state, whose order, uneven filling of the orbitals or slight distortion can give a site a gradient or an asymmetry that the structure's symmetry forbids. Where it makes a site's atoms differ, the largest is given. An NQR line leaves out the hyperfine field of that order, which would split it.", "The remaining notes are on the crystal's structure and ground state.", "The magnetic orders were compared without spin–orbit coupling, which is strong on W, and can change which is lowest.", "r²SCAN+U+rVV10 can choose the wrong magnetic order, or give one to a crystal that really has none.", "With a U, an order of the d orbitals can distort a crystal far more than it really does."], "caution": "The crystal's structure or ground state is in some doubt; see the notes after the results.", "values": {"sites": {"Co": {"Vzz_1e21_V_per_m2": 8.61, "asymmetry": 0.17, "isotope": "59Co", "quadrupole_coupling_size_MHz": 87.5, "highest_NQR_line_MHz": 18.7}, "W1": {"Vzz_1e21_V_per_m2": -2.99, "asymmetry": 0.14}, "W2": {"Vzz_1e21_V_per_m2": -10.1, "asymmetry": 0.39}, "Cl1": {"Vzz_1e21_V_per_m2": 11.9, "asymmetry": 0.32, "Vzz_axis": "towards a neighbouring W", "isotope": "35Cl", "quadrupole_coupling_size_MHz": 23.5, "highest_NQR_line_MHz": 12.0}, "Cl2": {"Vzz_1e21_V_per_m2": -12.4, "asymmetry": 0.7, "Vzz_axis": "at 90° to its shortest bond (to W)", "isotope": "35Cl", "quadrupole_coupling_size_MHz": 24.5, "highest_NQR_line_MHz": 13.2}, "Cl3": {"Vzz_1e21_V_per_m2": -10.7, "asymmetry": 0.58, "Vzz_axis": "at 88° to its shortest bond (to Co)", "isotope": "35Cl", "quadrupole_coupling_size_MHz": 21.2, "highest_NQR_line_MHz": 11.2}, "Cl4": {"Vzz_1e21_V_per_m2": -11.2, "asymmetry": 0.68, "Vzz_axis": "at 90° to its shortest bond (to Co)", "isotope": "35Cl", "quadrupole_coupling_size_MHz": 22.1, "highest_NQR_line_MHz": 11.9}, "Cl5": {"Vzz_1e21_V_per_m2": 8.55, "asymmetry": 0.06, "Vzz_axis": "towards a neighbouring W", "isotope": "35Cl", "quadrupole_coupling_size_MHz": 16.9, "highest_NQR_line_MHz": 8.45}, "Cl6": {"Vzz_1e21_V_per_m2": 8.56, "asymmetry": 0.07, "Vzz_axis": "towards a neighbouring W", "isotope": "35Cl", "quadrupole_coupling_size_MHz": 16.9, "highest_NQR_line_MHz": 8.46}, "Cl7": {"Vzz_1e21_V_per_m2": -10.9, "asymmetry": 0.75, "Vzz_axis": "at 89° to its shortest bond (to Co)", "isotope": "35Cl", "quadrupole_coupling_size_MHz": 21.6, "highest_NQR_line_MHz": 11.8}, "Cl8": {"Vzz_1e21_V_per_m2": -10.8, "asymmetry": 0.57, "Vzz_axis": "at 88° to its shortest bond (to Co)", "isotope": "35Cl", "quadrupole_coupling_size_MHz": 21.3, "highest_NQR_line_MHz": 11.2}, "Cl9": {"Vzz_1e21_V_per_m2": -12.4, "asymmetry": 0.69, "Vzz_axis": "at 90° to its shortest bond (to W)", "isotope": "35Cl", "quadrupole_coupling_size_MHz": 24.4, "highest_NQR_line_MHz": 13.1}, "Cl10": {"Vzz_1e21_V_per_m2": 12.0, "asymmetry": 0.3, "Vzz_axis": "towards a neighbouring W", "isotope": "35Cl", "quadrupole_coupling_size_MHz": 23.6, "highest_NQR_line_MHz": 12.0}}}, "structure": {"cell": {"a": 6.169, "b": 17.815, "c": 11.764, "beta": 101.45}, "sites": [["Co", "4a", 0, 0.0404, 0], ["W", "4a", 0.0034, 0.2452, 0.0012], ["W", "4a", 0.0045, 0.4516, 0.0019], ["Cl", "4a", 0.1123, 0.1524, 0.8833], ["Cl", "4a", 0.1165, 0.3452, 0.8838], ["Cl", "4a", 0.1359, 0.0466, 0.3784], ["Cl", "4a", 0.1365, 0.4533, 0.3837], ["Cl", "4a", 0.1605, 0.2486, 0.388], ["Cl", "4a", 0.3468, 0.2506, 0.1142], ["Cl", "4a", 0.3669, 0.045, 0.1197], ["Cl", "4a", 0.3739, 0.4533, 0.1253], ["Cl", "4a", 0.3921, 0.1549, 0.6192], ["Cl", "4a", 0.3931, 0.3473, 0.619]], "relaxed_in": "r²SCAN+U+rVV10 (U = 2.3 eV on Co and 3 eV on W)", "starting_structure": "a calculated one from the Materials Project"}, "ground_state": {"method": "r²SCAN+U+rVV10", "program": "dft", "energy_above_hull_meV_per_atom": 18, "magnetic_order": "ferrimagnetic", "kind_of_order_is_decided_in_this_method": false}, "notes_on_the_results": {"notes": ["By Löwdin's projections, Cl10's p orbital along the axis of Vzz holds 1.64 electrons, and the two across it 1.85 each on average; Cl2's p orbital along the axis of Vzz holds 1.90 electrons, and the two across it 1.72 each on average; Cl9's p orbital along the axis of Vzz holds 1.89 electrons, and the two across it 1.72 each on average. These counts move charge from anions to cations, so they compare only between sites with like neighbours, and to about 0.03 electron. In our tests such counts followed large changes of a gradient, but not always those of about 10%.", "The remaining notes are on the crystal's structure and ground state.", "The crystal's relaxation moved far from the starting structure.", "The crystal's structure is within 0.1 Å of space group C2/c.", "The crystal's relaxation began in space group C2/c with 26 atoms in the primitive cell, and didn't keep that symmetry.", "The magnetic order is undecided, since the lowest states are too close to rank with confidence.", "The electrons with a U may settle in several states, and this is the lowest that a search found in this cell.", "The gap in r²SCAN+U+rVV10 may be too narrow, but a U on Mo or W can also open a gap in a crystal that is really a metal."]}, "run_times": {"this_property": ["r²SCAN+U+rVV10 single point with electric field gradients (26 atoms, 72 k-points, spin-polarised): 2.4 min on 16 vCPUs (AMD EPYC).", "r²SCAN+U+rVV10 single point (26 atoms, 72 k-points, spin-polarised): 2.5 min on 16 vCPUs (AMD EPYC).", "Together these used 78 vCPU-minutes."]}}